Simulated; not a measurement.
{"formula": "Ag2MnAlS4", "space_group": "I-4", "property": "magnetic moments under pressure", "method": {"name": "r²SCAN, from cells of slightly less and more volume with the shape and atoms relaxed, at 0 K", "program": "dft", "known_error": "In our tests of r²SCAN on three strongly magnetic metals, the net moment's fall with pressure was within 12% of the measured one in two of them, but three times too small in YFe₂, and in 29 crystals whose d ln m/d ln V was 1 or more, another meta-GGA found no magnetic order in half, and typically differed by a factor of two in the rest."}, "notes": ["The remaining notes are on the crystal's structure and ground state.", "Without a U, r²SCAN can turn an insulating sulfide or selenide with moments into a metal, as r²SCAN did GaV₄S₈ in our tests, though most such metals had no gap in HSE06 either.", "r²SCAN can give a metal moments that are too large, or that the real one lacks, and can choose the wrong order."], "caution": "The crystal's structure or ground state is in some doubt; see the notes after the results.", "structure": {"cell": {"a": 5.644, "c": 10.812}, "sites": [["Ag", "2a", 0, 0, 0], ["Ag", "2c", 0, 0.5, 0.25], ["Mn", "2b", 0, 0, 0.5], ["Al", "2d", 0, 0.5, 0.75], ["S", "8g", 0.2157, 0.2568, 0.6285]], "relaxed_in": "r²SCAN", "starting_structure": "a calculated one from the Alexandria database"}, "values": {"log_moment_slope_with_log_volume": 0.55, "hydrostatic_bulk_modulus_GPa": 66.2}, "ground_state": {"method": "r²SCAN", "program": "dft", "energy_above_hull_meV_per_atom": 47, "magnetic_order": "ferromagnetic"}, "notes_on_the_results": {"notes": ["With 2% less and more volume (steps of 0.02 in ln V), and the shape and atoms relaxed, in the same magnetic order, the pressure changes by +1.39 and −1.26 GPa, which is a bulk modulus of 66.2 GPa. Each 1% of volume changes a by 0.32% and c by 0.36%.", "The integral of the spin density's size, which is 0.61 μB per atom, changes by −1.11% when squeezed and by +1.11% when stretched, so d ln m/d ln V is 0.55. The net moment doesn't change.", "The remaining notes are on the crystal's structure and ground state.", "The Mn ions lie on a symmetry axis and, by a rough count from the net moment, may have their d level partly filled. Uniform strains that split it led to no clearly lower state, but no run started from a Jahn–Teller distortion that alternates from ion to ion. So r²SCAN could have missed a gap that needs such a distortion, or an order of the orbitals or charges."]}, "run_times": {"this_property": ["r²SCAN relaxation in a fixed cell, 5 runs (8 atoms, 600 k-points, spin-polarised): from 19 s (2 steps) to 35 s (3 steps) on 16 vCPUs (AMD EPYC), summing to 2.1 min."]}}